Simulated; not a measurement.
{"formula": "PdCrS2", "space_group": "P6_3/mmc", "property": "plasma frequency and Fermi velocity", "method": {"name": "r²SCAN", "program": "The DFT code and BoltzTraP2 26.3.1", "known_error": "In our tests on 28 metals, its plasma frequencies missed the measured ones by 13% in the median and were mostly too high, most of all in the magnets Fe and FeSn, at 1.7 and 2.6 times the measured."}, "notes": ["BoltzTraP2 interpolated the bands from 160 irreducible k-points. The sums over the Fermi surface are at 300 K, without spin–orbit coupling, averaged over magnetic domains. The plasma frequency is Drude's, unscreened. All electrons are taken to have one mean free path λ, which isn't calculated. Correlations that make electrons heavier are left out.", "These are the figures of the magnetic order that is given, and can change much with that order.", "The remaining notes are on the crystal's structure and ground state.", "Without a U, r²SCAN can turn an insulating sulfide or selenide with moments into a metal, as r²SCAN did GaV₄S₈ in our tests, though most such metals had no gap in HSE06 either.", "r²SCAN can give a metal moments that are too large, or that the real one lacks, and can choose the wrong order."], "caution": "The crystal's structure or ground state is in some doubt; see the notes after the results.", "structure": {"cell": {"a": 3.189, "c": 14.827}, "sites": [["Pd", "2a", 0, 0, 0], ["Cr", "2c", "1/3", "2/3", 0.25], ["S", "4e", 0, 0, 0.1536]], "relaxed_in": "r²SCAN", "starting_structure": "a calculated one from the Alexandria database"}, "values": {"plasma_frequency_eV": 2.56, "rms_fermi_velocity_1e5_m_per_s": 2.96, "resistivity_times_mean_free_path_1e-16_ohm_m2": 23.4, "lowest_plasma_frequency_eV": 1.89, "highest_plasma_frequency_eV": 2.84, "resistivity_times_mean_free_path_along_best_axis_1e-16_ohm_m2": 19.3, "resistivity_times_mean_free_path_along_worst_axis_1e-16_ohm_m2": 40.4}, "ground_state": {"method": "r²SCAN", "program": "dft", "energy_above_hull_meV_per_atom": 216, "magnetic_order": "antiferromagnetic"}, "notes_on_the_results": {"notes": ["The plasma frequency is 2.84 eV in the ab plane and 1.89 along c, with a root mean square of 2.56. On their own k-mesh, these sums have 0.47 states per eV and atom at the Fermi level.", "The resistivity times λ is 19.3 × 10⁻¹⁶ Ω m² in the ab plane and 40.4 along c, with a harmonic mean of 23.4.", "The remaining notes are on the crystal's structure and ground state.", "In its magnetic order, a distortion strains the crystal by up to 0.9% and shifts atoms by up to 0.03 Å, which is averaged out in the structure that is given."]}, "run_times": {"this_property": ["r²SCAN single point with band energies, 3 runs (16 atoms, 512 k-points, spin-polarised): from 39 s (bands at 72 k-points) to 75 s (bands at 320 k-points) on 16 vCPUs (AMD EPYC), summing to 2.8 min.", "BoltzTraP2, band interpolation and Boltzmann transport, 2 runs (16 atoms, 12 bands): 4 s (72 irreducible k-points) and 5 s (160 irreducible k-points) on 4 vCPUs (AMD EPYC).", "Together these used 45 vCPU-minutes."]}}